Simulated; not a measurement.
{"material": "AlN with Sc on 50% of the cation sites, as a (0001) film at -1% biaxial strain", "series": ["AlN with n Sc on cation sites, in a cell of 48 formula units, as a film at -1% strain: the number n changes", "AlN with 24 Sc on cation sites, in a cell of 48 formula units, as a film: the strain changes"], "method": "Plane-wave PAW DFT in our DFT code, with static nuclei, in a neutral periodic cell of 48 formula units, Al24Sc24N48. Structures were searched with the learned potential PET-MAD, which also proposed the steps, and relaxed on r²SCAN+rVV10's forces at the k-point (¼, ¼, ¼). Values in r²SCAN, PBEsol and LDA are each relaxed again in that functional, on its own lattice, and HSE06's are single points on the r²SCAN+rVV10 structures. Energies, gaps and charges are taken on four k-points that include Γ, after a search for lower electronic states, which also tries spin in the main method, and in the others if the gap is narrow. A gap is between the last filled and the first empty level there, a defect's included. The smooth cutoff is centred at 570 eV, or 510 eV in HSE06. The film is a bulk cell with no surfaces, whose plane is held at this strain from the same composition's stress-free wurtzite phase (positive is tensile). Its height is free. The cations are in one fixed quasi-random arrangement. Coordinations are Hoppe's effective ones, with their weighted bond lengths. The dopants' and vacancies' sites aren't searched again in the reversed state, so it can differ in energy. Uniform reversal is a climbing elastic band on which the columns of atoms along c are held in step. The atoms are otherwise free. A barrier is its top over the starting state. That top wasn't tested for a second unstable direction, so a lower way may lie beside it. The polarisation is half the charge that a reversal moves along c, by Berry phases. Those phases, and the images' and the reversed state's energies, are at (¼, ¼, ¼). The steepest slope is the field along c at which the band's own path would run downhill throughout. Nothing is relaxed in a field, so it only estimates the intrinsic coercive field. Real films switch by nuclei and moving walls, at lower fields. The free path holds no atoms, and its barrier depends on the cell's size. It was searched with PET-MAD, on which its way between the saddles rests. The other methods have only the saddle that is highest in the main one.", "known_errors": ["The checks against measurements give mean differences, for r²SCAN+rVV10 unless another method is named. Our marks were set beforehand. A value's is in brackets, and changes between compositions or stresses have to be within 50% of their size, with 80% going the right way.", "The polarisation, against the remanent one of AlScN, AlBN, AlYN, AlGdN, GaScN and ZnMgO films: 7% off on 15 values (mark 10%); the changes are 37% off; 6 of 6 go the right way. This met our marks.", "The steepest slope of a uniform reversal's energy against its polarisation, in stress-free cells, against alloy films' coercive fields: 4.0 times as large on 9 values (mark 50%). This missed our marks. In clamped AlScN it's 6 times. Films switch by nuclei and moving walls.", "That slope's relative changes, against those of coercive fields: the changes are 39% off; 12 of 14 go the right way. This met our marks.", "Barriers have no measured values. Other dopants weren't checked, nor the effects of vacancies.", "VASP's r²SCAN+rVV10 differs by 1% on 6 barriers (of 228 meV per formula unit on average).", "In undoped crystals, on 24 barriers (of 409 meV per formula unit on average), the differences from the RPA are 3% for r²SCAN+rVV10, 4% for r²SCAN, 8% for PBEsol, 4% for LDA and 2% for HSE06.", "The free path is searched twice, the second time harder, and the lower sound one is kept. ", "Our DFT code warns that the Berry phases' mesh is coarse, but 2×2×4 k-points changed 7 polarisations by 0.2% at most.", "Another quasi-random arrangement of the dopants changed 12 uniform barriers by 4% on average, and 19 meV per formula unit at most."], "doubts": ["Some of these results are doubtful; see the notes after them."], "starting_state": {"r²SCAN+rVV10": {"a_A": 3.351, "c_A": 4.923, "c_over_a": 1.469, "mean_u": 0.4096, "least_and_most_buckling_of_a_column_A": [0.28, 0.58], "volume_per_cation_site_A3": 23.93, "by_element": {"Al": {"coordination": 4.0, "bond_A": 1.909, "bader_charge_e": 2.49}, "Sc": {"coordination": 4.0, "bond_A": 2.085, "bader_charge_e": 1.88}, "N": {"coordination": 3.8, "bond_A": 1.977, "bader_charge_e": -2.19}}, "mean_stress_in_the_plane_GPa": -1.4}, "gap_eV": {"r²SCAN+rVV10": 3.23, "HSE06": 4.07}}, "uniform_reversal": {"by the layered hexagonal structure": {"motion": "Each buckled layer flattens, and buckles the other way.", "barrier_meV_per_formula_unit": {"r²SCAN+rVV10": 123.6, "r²SCAN": 151.7, "HSE06": 123.9}, "polarisation_uC_per_cm2": {"r²SCAN+rVV10": 91.9, "r²SCAN": 96.8}, "steepest_slope_as_a_field_there_and_back_MV_per_cm": {"r²SCAN+rVV10": [14.0, 13.6], "r²SCAN": [16.0, 15.5]}, "reversed_state's_energy_meV_per_formula_unit": {"r²SCAN+rVV10": 2.4, "r²SCAN": 2.6}, "r²SCAN+rVV10": {"anions'_mean_travel_against_the_cations_A": 0.888, "effective_charge_of_an_anion_over_that_travel_e": -3.09, "images": {"charge_switched_uC_per_cm2": [0.0, 6.9, 16.1, 28.1, 44.5, 66.3, 91.6, 116.9, 138.6, 154.9, 166.9, 176.3, 183.9], "energy_meV_per_formula_unit": [0.0, 5.2, 21.2, 46.2, 78.0, 109.2, 122.9, 109.3, 78.8, 48.1, 23.9, 8.0, 2.4], "largest_force_left_eV_per_A": 0.04}}, "top": {"r²SCAN+rVV10": {"a_A": 3.351, "c_A": 4.496, "c_over_a": 1.342, "mean_u": 0.4996, "least_and_most_buckling_of_a_column_A": [0.0, 0.01], "volume_per_cation_site_A3": 21.86, "by_element": {"Al": {"coordination": 3.7, "bond_A": 1.888, "bader_charge_e": 2.51}, "Sc": {"coordination": 4.5, "bond_A": 2.069, "bader_charge_e": 1.86}, "N": {"coordination": 3.9, "bond_A": 1.967, "bader_charge_e": -2.18}}, "mean_stress_in_the_plane_GPa": -20.5}, "gap_eV": {"r²SCAN+rVV10": 1.27, "HSE06": 2.0}}}}, "lowest_free_path_found": {"search": "PET-MAD relaxed 10 paths, towards 1 reversed state. The one that was kept, by its r²SCAN+rVV10 top, began as the route by the layered hexagonal structure, taken by single columns. It has 17 high summits in PET-MAD, of which r²SCAN+rVV10 refined 2.", "barrier_meV_per_formula_unit": {"r²SCAN+rVV10": 49.6, "r²SCAN": 51.9, "HSE06": 47.3}, "r²SCAN+rVV10": {"barrier_eV_per_cell": 2.38, "barrier_over_the_lowest_uniform_one": 0.4, "columns_at_the_top": {"under a fifth of the way": 9, "on their way": 2, "over four fifths of the way": 13}}, "top": {"r²SCAN+rVV10": {"a_A": 3.351, "c_A": 4.884, "c_over_a": 1.457, "mean_u": 0.5153, "least_and_most_buckling_of_a_column_A": [-0.57, 0.54], "volume_per_cation_site_A3": 23.74, "by_element": {"Al": {"coordination": 3.9, "bond_A": 1.897, "bader_charge_e": 2.5}, "Sc": {"coordination": 4.1, "bond_A": 2.085, "bader_charge_e": 1.88}, "N": {"coordination": 3.7, "bond_A": 1.968, "bader_charge_e": -2.19}}, "mean_stress_in_the_plane_GPa": -5.1}, "gap_eV": {"r²SCAN+rVV10": 2.5, "HSE06": 3.32}}}, "changes": {"from": "AlN with Sc on 50% of the cation sites, as a (0001) film at 0% biaxial strain", "the barrier to uniform reversal by the layered hexagonal structure, in meV per formula unit": {"r²SCAN+rVV10": 46.8, "r²SCAN": 51.1, "HSE06": 46.9, "methods_agree_on_the_sign": "yes among these, but the wurtzite phase isn't kept in PBEsol and LDA", "note": "The other case's record lists a doubt on this."}, "the barrier on the lowest free path found, in meV per formula unit": {"r²SCAN+rVV10": 11.8, "r²SCAN": 9.5, "HSE06": 10.9, "methods_agree_on_the_sign": "yes among these, but the wurtzite phase isn't kept in PBEsol and LDA", "note": "The other case's record lists a doubt on this."}, "the polarisation that reverses by the layered hexagonal structure, in μC/cm²": {"r²SCAN+rVV10": 11.7, "r²SCAN": 10.4, "methods_agree_on_the_sign": "yes among these, but the wurtzite phase isn't kept in PBEsol and LDA", "note": "The other case's record lists a doubt on this."}}, "r²SCAN+rVV10_structure_at_the_top_by_the_layered_hexagonal_structure": {"cell_A": [[10.052, 0.0, 0.0], [0.0, 11.607, 0.0], [0.0, 0.0, 8.992]], "fractional_positions": {"Al": "0.0009 0.0102 0.9718; 0.1575 0.2444 0.9713; 0.9967 0.0056 0.4814; 0.1588 0.2481 0.4830; 0.9917 0.1747 0.7209; 0.1513 0.4125 0.7232; 0.9965 0.6661 0.2335; 0.9889 0.4955 0.4784; 0.9933 0.6574 0.7195; 0.3389 0.1738 0.2306; 0.4974 0.4144 0.2321; 0.5076 0.2519 0.4809; 0.5104 0.9198 0.2300; 0.5120 0.9197 0.7256; 0.8345 0.2499 0.9732; 0.6787 0.0005 0.4801; 0.8316 0.2504 0.4826; 0.6735 0.1658 0.7245; 0.8308 0.4140 0.7216; 0.6680 0.4963 0.9724; 0.8380 0.9104 0.2331; 0.6708 0.4982 0.4830; 0.8342 0.7462 0.4790; 0.6740 0.6636 0.7250", "Sc": "0.9974 0.1635 0.2316; 0.1574 0.4079 0.2303; 0.9899 0.4933 0.9730; 0.1564 0.7570 0.9770; 0.1683 0.9271 0.2296; 0.1528 0.7520 0.4776; 0.1676 0.9262 0.7251; 0.3424 0.0081 0.9788; 0.5067 0.2535 0.9785; 0.3468 0.0105 0.4767; 0.3323 0.1774 0.7254; 0.5071 0.4188 0.7238; 0.3261 0.4907 0.9762; 0.5037 0.7477 0.9737; 0.3299 0.6652 0.2289; 0.3271 0.4878 0.4784; 0.5074 0.7525 0.4813; 0.3279 0.6656 0.7263; 0.6811 0.0001 0.9769; 0.6654 0.1618 0.2352; 0.8230 0.4172 0.2320; 0.8364 0.7482 0.9762; 0.6688 0.6645 0.2304; 0.8404 0.9143 0.7206", "N": "0.9883 0.9944 0.2333; 0.1757 0.2359 0.2337; 0.9937 0.1680 0.4806; 0.1438 0.4083 0.4766; 0.9998 0.0184 0.7199; 0.1482 0.2547 0.7203; 0.9947 0.1698 0.9721; 0.1555 0.3998 0.9768; 0.9925 0.5098 0.2298; 0.1523 0.7511 0.2299; 0.9856 0.6552 0.4808; 0.1622 0.9311 0.4771; 0.9928 0.4955 0.7223; 0.1477 0.7490 0.7241; 0.9999 0.6607 0.9723; 0.1609 0.9343 0.9774; 0.3579 0.0129 0.2294; 0.4941 0.2564 0.2323; 0.3352 0.1879 0.4814; 0.5135 0.4123 0.4811; 0.3517 0.0005 0.7256; 0.5175 0.2465 0.7263; 0.3232 0.1805 0.9736; 0.5089 0.4243 0.9741; 0.3363 0.4891 0.2299; 0.4984 0.7617 0.2291; 0.3292 0.6645 0.4792; 0.5204 0.9245 0.4824; 0.3152 0.4881 0.7249; 0.5149 0.7531 0.7260; 0.3267 0.6654 0.9746; 0.5097 0.9174 0.9727; 0.6767 0.9855 0.2330; 0.8307 0.2498 0.2340; 0.6697 0.1646 0.4809; 0.8291 0.4126 0.4820; 0.6686 0.0058 0.7235; 0.8305 0.2523 0.7204; 0.6809 0.1701 0.9770; 0.8166 0.4061 0.9713; 0.6493 0.4950 0.2331; 0.8443 0.7527 0.2329; 0.6787 0.6592 0.4778; 0.8394 0.9127 0.4788; 0.6806 0.5056 0.7217; 0.8346 0.7379 0.7221; 0.6704 0.6522 0.9768; 0.8554 0.9194 0.9752"}}, "notes_on_the_results": {"doubts": ["In PBEsol the stress-free wurtzite phase wasn't kept, so it has no film.", "In LDA the stress-free wurtzite phase wasn't kept, so it has no film."]}, "run_times": ["one route's r²SCAN+rVV10 relaxations and elastic bands in our DFT code, with starts and steps from PET-MAD (96 atoms): 760 s on 8 vCPUs (AMD EPYC).", "a search for paths with PET-MAD, and its r²SCAN+rVV10 saddles in our DFT code, 2 runs (96 atoms): 2,421 to 5,627 s each on 16 vCPUs (AMD EPYC).", "r²SCAN+rVV10 single points in our DFT code, with a search for lower electronic states and Bader charges (96 atoms): 192 s on 16 vCPUs (AMD EPYC).", "the phases, bands and saddle relaxed again in r²SCAN, in our DFT code, with steps from PET-MAD (96 atoms): 639 s on 8 vCPUs (AMD EPYC).", "r²SCAN single points in our DFT code, with a search for lower electronic states (96 atoms): 149 s on 16 vCPUs (AMD EPYC).", "the phases, bands and saddle relaxed again in PBEsol, in our DFT code, with steps from PET-MAD (96 atoms): 156 s on 8 vCPUs (AMD EPYC).", "the phases, bands and saddle relaxed again in LDA, in our DFT code, with steps from PET-MAD (96 atoms): 95 s on 8 vCPUs (AMD EPYC).", "HSE06 single points in our DFT code, with a search for lower electronic states (96 atoms): 54 s on one H200.", "r²SCAN+rVV10 single points in our DFT code, with a search for lower electronic states and Berry phases (96 atoms): 279 s on 16 vCPUs (AMD EPYC).", "r²SCAN single points in our DFT code, with a search for lower electronic states and Berry phases (96 atoms): 345 s on 16 vCPUs (AMD EPYC)."]}